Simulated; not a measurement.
{"formula": "CrV5O12", "space_group": "C2", "property": "Bader charges", "method": {"name": "r²SCAN+U (U = 1 eV on Cr and 1 eV on V), with Bader's analysis of the density", "program": "our DFT code", "known_error": "In our tests on over 100 crystals, our DFT code's and VASP's mean charges of an element differed by 0.01 e in the median, and by about 0.3 e at most, in perchlorates, where our DFT code's match a calculation with all the electrons."}, "notes": ["Sites are numbered by element in the order of the structure's list, and are given only where an element's atoms differ by 0.05 e or more.", "A Bader charge is not an oxidation state: in a salt it's usually smaller, and in an alloy it also counts how the atoms share the space.", "Our own script averages the atoms' charges, and gives any maximum of the density on a bond between two like atoms of a non-metal or metalloid to those atoms.", "The remaining notes are on the crystal's structure and ground state.", "In our tests on oxides, the gap in r²SCAN with a U missed measured ones by 0.5 eV on average, and was about as often too wide as too narrow.", "r²SCAN+U can choose the wrong magnetic order, or give one to a crystal that really has none."], "structure": {"cell": {"a": 10.219, "b": 8.973, "c": 5.443, "beta": 110.25}, "sites": [["Cr", "2a", 0, 0.0005, 0], ["V", "2b", 0, 0.1624, 0.5], ["V", "4c", 0.208, 0.679, 0.0279], ["V", "4c", 0.2185, 0.4689, 0.5635], ["O", "4c", 0.098, 0.0096, 0.3818], ["O", "4c", 0.113, 0.1573, 0.8954], ["O", "4c", 0.1307, 0.3087, 0.4647], ["O", "4c", 0.1368, 0.6076, 0.721], ["O", "4c", 0.1585, 0.5757, 0.2379], ["O", "4c", 0.1641, 0.8668, 0.0492]], "relaxed_in": "r²SCAN+U (U = 1 eV on Cr and 1 eV on V)", "starting_structure": "a calculated one from the Alexandria database"}, "values": {"mean_charges_e": {"Cr": 1.92, "V": 2.2, "O": -1.08}, "charges_of_unlike_sites_e": {"V1": 2.07, "V2": 2.3, "V3": 2.17, "O1": -1.15, "O2": -1.11, "O3": -1.04, "O4": -1.01, "O5": -1.0, "O6": -1.15}, "mean_basin_volumes_Å3": {"Cr": 8.2, "V": 7.7, "O": 15.3}}, "ground_state": {"method": "r²SCAN+U", "program": "our DFT code", "energy_above_hull_meV_per_atom": 59, "magnetic_order": "ferromagnetic"}, "run_times": {"this_property": ["Our DFT code, r²SCAN+U single point with Bader charges (18 atoms, 196 k-points, spin-polarised): 64 s on 16 vCPUs (AMD EPYC)."]}}